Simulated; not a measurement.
{"formula": "Ca2AlCrO5", "space_group": "Ima2", "property": "spontaneous polarisation and its reversal", "method": {"name": "r²SCAN+U (U = 1 eV on Cr), by the Berry phase along a path from a relaxed non-polar structure, at 0 K", "program": "The DFT code, with our own scripts for that structure, the path, the branch and the barrier", "known_error": "In our tests on 22 ferroelectric phases, the polarisation at 0 K was typically 28% from the one measured at finite temperature and usually too high, by half or more in all five with barriers under 5 meV per atom. At worst it was 6.6 times the measured one in SrBi₂Ta₂O₉ and 3.5 times in Sn₂P₂S₆, or 1.9 and 2.3 times other published values, which we took up only after seeing those misses. No measurement tests the barrier or the field."}, "notes": ["The polarisation is the change from the reference, a non-polar structure halfway to the reversed crystal, on the one branch that the Berry phase follows over 7 points of a path from there to the crystal, which are interpolated and not relaxed. It is the charge that this route carries, and one that moves other atoms, or turns whole molecules, can give another size or the opposite sign.", "The reference was relaxed with its symmetry held, and is given with its own axes, origin and order of sites.", "The shifts of the crystal's sites run from the reference to the crystal, and are measured from the mean of the O atoms.", "The reference is the top of the path. Another route could be easier.", "The ideal field comes from the path's steepest slope of the energy against the polarisation, with the whole crystal turning over at once. Real crystals switch at far lower fields, by moving the walls between domains, if they don't break down first.", "The search went on to far references, which take a large shear, or a shift of over 1.2 Å for some atom or 0.56 Å as a root mean square.", "Of two far references that were found, DFT was given only the one that a learned potential, PET-OMat, chose after relaxing each itself. No value here is the potential's.", "The remaining notes are on the crystal's structure and ground state.", "In our tests on oxides, the gap in r²SCAN with a U missed measured ones by 0.5 eV on average, and was about as often too wide as too narrow.", "r²SCAN+U can choose the wrong magnetic order, or give one to a crystal that really has none."], "values": {"spontaneous_polarisation_μC_per_cm2": 38.6, "switching_barrier_upper_bound_meV_per_atom": 102, "polar_well_depth_upper_bound_meV_per_atom": 102, "ideal_switching_field_upper_bound_MV_per_cm": 57.2, "its_components_along_the_axes_μC_per_cm2": {"c": 38.6}, "quanta_between_branches_μC_per_cm2": {"c": 40.4}, "shifts_along_the_polarisation_Å": {"Ca": 0.21, "Al": 0.42, "Cr": 0.16, "O1": -0.49, "O2": 0.17, "O3": 0.07}, "reference_band_gap_eV": 2.39, "reference_energy_above_the_crystal_meV_per_atom": 102, "reference_structure": {"space_group": "Imma", "cell": {"a": 5.269, "b": 14.334, "c": 5.658}, "sites": [["Ca", "8h", 0, 0.1062, 0.4665], ["Al", "4e", 0, 0.25, 0.9242], ["Cr", "4a", 0, 0, 0], ["O", "4e", 0, 0.25, 0.6195], ["O", "8g", 0.25, 0.5137, 0.25], ["O", "8h", 0, 0.143, 0.0629]]}}, "structure": {"cell": {"a": 14.132, "b": 5.616, "c": 5.336}, "sites": [["Ca", "8c", 0.1078, 0.031, 0], ["Al", "4b", 0.25, 0.578, 0.0391], ["Cr", "4a", 0, 0, 0.4906], ["O", "4b", 0.25, 0.6477, 0.3687], ["O", "8c", 0.0151, 0.7471, 0.243], ["O", "8c", 0.144, 0.0686, 0.474]], "relaxed_in": "r²SCAN+U (U = 1 eV on Cr)", "starting_structure": "a calculated one from the Materials Project"}, "ground_state": {"method": "r²SCAN+U", "program": "dft", "energy_above_hull_meV_per_atom": 2, "magnetic_order": "antiferromagnetic"}, "notes_on_the_results": {"notes": ["The path has a gap at every point that was calculated.", "A far one, in space group C2/c, lies 230 meV per atom above the crystal. It gives no polarisation, since the moments change on the way to it."]}, "run_times": {"this_property": ["r²SCAN+U relaxation, 3 runs (18 atoms, spin-polarised): from 17 s (48 k-points, 7 steps) to 30 s (48 k-points, 10 steps) on 16 vCPUs (AMD EPYC), summing to 68 s.", "r²SCAN+U single point, 2 runs (18 atoms, 200 k-points, spin-polarised): 12 to 28 s each on 16 vCPUs (AMD EPYC).", "r²SCAN+U single point with band energies, 5 runs (18 atoms, 200 k-points, spin-polarised): from 15 s (bands at 29 k-points) to 64 s (bands at 172 k-points) on 16 vCPUs (AMD EPYC), summing to 2.5 min.", "r²SCAN+U single point with Berry-phase polarisation, 17 runs (18 atoms, 5×5×5 k-mesh, spin-polarised): 46 s to 1.7 min each on 16 vCPUs, summing to 22 min.", "The learned potential PET-OMat, screening of polarisation-switching paths (18 atoms, 2 paths): 22 s on 4 vCPUs (AMD EPYC).", "Together these used 7.1 vCPU-hours."]}}